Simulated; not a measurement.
{"formula": "CsEuFeO3", "space_group": "Cmcm", "property": "magnetic ground state among collinear orders", "method": {"name": "r²SCAN+U (U = 2.5 eV on Fe)", "program": "dft", "known_error": "On oxides and halides with a U in our tests, it told rightly whether a magnet has a net moment or is an antiferromagnet in 158 of 184, missed measured ordered moments by 0.3 μB on average, and gave an order to 10 of 11 that really have none. Its competing phases and elements may have used any of our builds. Put on one zero, their energies agreed within 0.13 meV per atom in nine of ten, but about one magnetic run in fifty ended in another state."}, "notes": ["The moments are spins alone, and a site's is that within a sphere whose radius is about 0.4 of its atom's shortest bond.", "A label such as O1 counts that element's sites, in the structure's order.", "The polarisation is averaged over about 0.1 eV.", "r²SCAN can make the volume of a compound of divalent Eu 5% too small."], "caution": "Some of these results are doubtful; see the notes after them.", "values": {"magnetic_order": "ferrimagnetic", "kind_of_order_is_decided_in_this_method": false, "net_moment_μB_per_formula_unit": 2.0, "magnetisation_T": 0.2, "site_moments_μB": {"Eu": 6.4, "Fe": -3.52, "O1": -0.22, "O2": -0.22}, "spin_polarisation_at_fermi_level_percent": 100, "whole_band_gap_of_the_insulating_spin_eV": 3.31, "list_of_orders": [{"order": "the ground state's order (spins opposed in none of the Fe–Fe pairs at 3.63 Å, none at 5.04 Å, none at 6.85 Å, none of the Eu–Eu pairs at 4.98 Å and all of the Eu–Fe pairs at 3.11 Å)", "energy_meV_per_magnetic_atom": -121}, {"order": "spins opposed in none of the Fe–Fe pairs at 3.63 Å, none at 5.04 Å, all at 6.85 Å, none of the Eu–Eu pairs at 4.98 Å and all of the Eu–Fe pairs at 3.11 Å", "energy_meV_per_magnetic_atom": -121}, {"order": "spins opposed in none of the Fe–Fe pairs at 3.63 Å, all at 5.04 Å, none at 6.85 Å, all of the Eu–Eu pairs at 4.98 Å and half of the Eu–Fe pairs at 3.11 Å", "energy_meV_per_magnetic_atom": -83}, {"order": "spins opposed in all of the Fe–Fe pairs at 3.63 Å, all at 5.04 Å, half at 6.85 Å, none of the Eu–Eu pairs at 4.98 Å and half of the Eu–Fe pairs at 3.11 Å", "energy_meV_per_magnetic_atom": -61}, {"order": "parallel spins", "energy_meV_per_magnetic_atom": 0}]}, "structure": {"cell": {"a": 3.611, "b": 13.339, "c": 9.825}, "sites": [["Cs", "4c", 0, 0.2591, 0.25], ["Eu", "4a", 0, 0, 0], ["Fe", "4c", 0, 0.5299, 0.25], ["O", "4c", 0, 0.9614, 0.25], ["O", "8f", 0, 0.3987, 0.5854]], "relaxed_in": "r²SCAN+U (U = 2.5 eV on Fe)", "starting_structure": "a calculated one from the Open Quantum Materials Database"}, "ground_state": {"method": "r²SCAN+U", "program": "dft", "energy_above_hull_meV_per_atom": 116}, "notes_on_the_results": {"notes": ["By their coarse meshes of k-points, the list's energies can be several meV off.", "Started from a learned potential's guess instead, DFT relaxes the crystal into another form, with space group Cmcm and 19.27 Å³ per atom, which is 16 meV per atom lower. That form is ferrimagnetic, with moments of up to 6.11 μB within atomic spheres.", "Another structure of this formula, one from OQMD in space group Cmcm too, with much the same sites but 2% smaller in volume, lies 16 meV per atom below the crystal.", "The magnetic order is undecided, since the lowest states are too close to rank with confidence. One of them has opposed spins and no net moment, and the values are for another. Spins are opposed in all of the Eu–Fe pairs at 3.07 Å and in none of the Eu–Eu pairs at 3.61 Å.", "This is the lowest state found from 11 collinear starts. The list's distances and energies, per Eu or Fe atom, are from rougher runs with fewer k-points, on the structure relaxed from parallel spins. With the two compared states relaxed and with the full k-points, this state lies 130 meV per Eu or Fe atom below parallel spins. The list leaves out further states, from −82 up.", "The electrons with a U may settle in several states, and this is the lowest that a search found in this cell.", "It is a half-metal, with its gap in the minority spin. r²SCAN puts europium's filled 4f states too high, which often closes a gap, and then makes its magnetic order and spin polarisation unreliable. In that functional the crystal's electrons nearly fill whole bands, so the real one may well be a semiconductor."]}}